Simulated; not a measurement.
{"formula": "Na2Tl2MnO6", "space_group": "C2/m", "property": "electric field gradients and quadrupole couplings", "method": {"name": "r²SCAN", "program": "dft", "known_error": "In our tests on 74 crystals, none a known magnet or with a U, 83 quadrupole couplings lay typically 10% from the measured ones, but small ones can be far off, and in four salts with nearly degenerate d orbitals Fe's Mössbauer splittings were mostly 1.6 to 3 times too large."}, "notes": ["The gradients are for atoms at rest. Vzz is the tensor's principal value of largest size. A coupling is the size of eQVzz/h, for the isotope's tabulated quadrupole moment Q (Stone, IAEA, INDC(NDS)-0833, 2021). A site's number counts its element's sites in the structure's order.", "Spin–orbit coupling is left out, which can move the gradients at and beside Tl. In our tests it moved some heavy elements' by next to nothing, and Bi's in Bi₂Se₃ by over half.", "We haven't compared a gradient at Tl with measurement, so the known error doesn't cover it.", "The gradients are those of the magnetic state, whose order, uneven filling of the orbitals or slight distortion can give a site a gradient or an asymmetry that the structure's symmetry forbids. Where it makes a site's atoms differ, the largest is given. An NQR line leaves out the hyperfine field of that order, which would split it.", "The remaining notes are on the crystal's structure and ground state.", "r²SCAN can choose the wrong magnetic order, or give one to a crystal that really has none."], "caution": "Some of these results are doubtful; see the notes after them.", "structure": {"cell": {"a": 5.655, "b": 9.542, "c": 5.775, "beta": 107.58}, "sites": [["Na", "4g", 0, 0.1592, 0], ["Tl", "4h", 0, 0.3359, 0.5], ["Mn", "2c", 0, 0, 0.5], ["O", "4i", 0.2184, 0, 0.3035], ["O", "8j", 0.2012, 0.146, 0.6996]], "relaxed_in": "r²SCAN", "starting_structure": "a calculated one from the Alexandria database"}, "values": {"sites": {"Na": {"Vzz_1e21_V_per_m2": -1.41, "asymmetry": 0.13, "Vzz_axis": "at 12° to its shortest bond (to O)", "isotope": "23Na", "quadrupole_coupling_size_MHz": 3.55, "highest_NQR_line_MHz": 1.78}, "Tl": {"Vzz_1e21_V_per_m2": 17.7, "asymmetry": 0.14}, "Mn": {"Vzz_1e21_V_per_m2": -1.53, "asymmetry": 0.17, "isotope": "55Mn", "quadrupole_coupling_size_MHz": 12.2, "highest_NQR_line_MHz": 3.64}, "O1": {"Vzz_1e21_V_per_m2": 4.5, "asymmetry": 0.66, "isotope": "17O", "quadrupole_coupling_size_MHz": 2.79, "highest_NQR_line_MHz": 0.779}, "O2": {"Vzz_1e21_V_per_m2": 4.68, "asymmetry": 0.85, "isotope": "17O", "quadrupole_coupling_size_MHz": 2.9, "highest_NQR_line_MHz": 0.787}}}, "ground_state": {"method": "r²SCAN", "program": "dft", "energy_above_hull_meV_per_atom": 76, "magnetic_order": "antiferromagnetic"}, "notes_on_the_results": {"notes": ["Where the asymmetry is near 1, Vzz's sign and axis say little.", "The remaining notes are on the crystal's structure and ground state.", "A non-collinear magnetic order, of which none was calculated, is likely to be lower.", "Without a U, the gap in r²SCAN of a compound with moments on an open d shell can be several times too narrow."]}, "run_times": {"this_property": ["r²SCAN single point with electric field gradients (22 atoms, 147 k-points, spin-polarised): 70 s on 16 vCPUs (Intel Xeon)."]}}